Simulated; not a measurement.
{"formula": "LiVCl4", "space_group": "P-1", "property": "lattice thermal conductivity", "of": {"temperature_K": 300}, "method": {"name": "the phonons' Boltzmann equation with three-phonon, four-phonon and isotope scattering but none by spins, and wave-like tunnelling between branches, on forces from r²SCAN+U+rVV10", "program": "The DFT code, phono3py 4.13 and FourPhonon 1.3, with our own scripts for the force constants", "known_error": "In our test of r²SCAN+rVV10 near 300 K on 14 crystals of layers or chains, and none of molecules, it was typically a factor of 1.4 from the measured value, and mostly too high. None of those was a metal or a magnet, or held hydrogen."}, "notes": ["The crystal is taken as perfectly ordered, and any mixing of its elements on one kind of site, as in a solid solution, would usually lower the conductivity, and greatly if their masses differ widely.", "The conductivity is a mean over directions, for the perfect lattice as it is at 0 K, whether or not that survives to this temperature.", "The force constants were fitted to the forces in 118 randomly displaced supercells, with Born charges found by perturbation theory with PBEsol+U, on the crystal as relaxed in that, with a U of 2.4 eV on V.", "Across weak bonds the value is the least sure: in three layered crystals, other random supercells moved it by 11 to 24%, and the ratio of the best direction to the worst by up to 37%.", "The forces are those of the antiferromagnetic state that was calculated, at 0 K. Heat that the spins carry is left out, and so is their scattering of phonons. That scattering would lower the lattice's part, above all where the spins are disordered. In our test at 300 K, MnF₂, MnO and MnTe, and NiO and Fe₂O₃ with a U, came out at 0.7 to 1.4 times their measured conductivities, but Cr₂O₃ at 3.4 times.", "The strongest bonds set the cubic forces' share, which says little of a loosely held atom.", "The carriers' medians are weighted by the heat that each mode carries, and that of the free path needn't be the product of the other two. These medians follow whichever modes still carry the heat, so more scattering can raise them.", "The carriers' speed along a direction is only its part that way, and the figures that name no direction are of the mean.", "Branches are counted from the lowest at each wavevector.", "The phonons' mesh has 1,881 wavevectors, and a listed mode's share of the heat is that of all its equivalent wavevectors together. The modes nearest Γ also stand for the longer waves that the mesh misses, so their shares, and those of the lowest frequencies, depend on the mesh.", "Tunnelling between branches is in the conductivity, and is left out of the shares of the heat and of the medians.", "An element's sites are numbered in the order in which the structure lists them.", "The heat capacity and the diffusivity too are the vibrations' alone.", "Wavevectors q are in the reciprocal axes of the conventional cell.", "The remaining notes are on the crystal's structure and ground state.", "The crystal's structure is within 0.1 Å of space group C2/m.", "In our tests on five chlorides and bromides, the gap in r²SCAN with a U was up to 1.5 eV too narrow.", "r²SCAN+U+rVV10 can choose the wrong magnetic order, or give one to a crystal that really has none.", "With a U, an order of the d orbitals can distort a crystal far more than it really does."], "caution": "Some of these results are doubtful; see the notes after them.", "values": {"conductivity_W_per_m_K": 3.2, "conductivity_by_axis_W_per_m_K": {"a": 6.2, "b": 2.5, "c": 1.4}, "principal_conductivities_W_per_m_K": [0.77, 2.5, 6.2], "isotopically_pure_conductivity_W_per_m_K": 3.2, "conductivity_in_100_nm_grains_W_per_m_K": 2.7, "conductivity_by_axis_within_one_100_nm_grain_W_per_m_K": {"a": 5.3, "b": 2.2, "c": 1.2}, "frequency_below_which_heat_is_carried_in_100_nm_grains_cm-1": {"50%": 76, "90%": 169}, "percent_of_heat_by_the_lowest_three_branches_in_100_nm_grains": 73, "lattice_thermal_diffusivity_mm2_per_s": 1.8, "isochoric_heat_capacity_MJ_per_m3_K": 1.81, "heat_carriers": {"median_free_path_nm": 10, "median_speed_km_per_s": 2.4, "median_lifetime_ps": 3.6, "percent_of_heat_capacity_that_carries_half_the_heat": 3.6}, "heat_carriers_along_the_best_direction": {"median_speed_km_per_s": 2.3, "median_lifetime_ps": 3.0, "percent_of_heat_capacity_that_carries_half_the_heat": 3.2}, "heat_carriers_along_the_worst_direction": {"median_speed_km_per_s": 1.5, "median_lifetime_ps": 12, "percent_of_heat_capacity_that_carries_half_the_heat": 0.3}, "frequency_below_which_heat_is_carried_cm-1": {"50%": 67, "90%": 158}, "percent_of_heat_by_frequency_cm-1": {"0 to 25": 10, "25 to 50": 25, "50 to 75": 19, "75 to 100": 18, "100 to 125": 11, "125 to 150": 5, "150 to 175": 4, "175 to 200": 2, "200 to 225": 1, "over 225": 4}, "percent_of_heat_by_branch": {"1": 26, "2": 22, "3": 29, "4": 8, "5": 3, "6": 2, "7 to 18": 10}, "modes_that_carry_the_most_heat": [{"branch": 3, "at": "q = (1/19, 0, 0)", "equivalent_wavevectors": 2, "frequency_cm-1": 26, "speed_km_per_s": 5.2, "lifetime_ps": 37, "percent_of_heat": 2.1}, {"branch": 3, "at": "q = (1/19, 0, 1/9)", "equivalent_wavevectors": 2, "frequency_cm-1": 27, "speed_km_per_s": 4.8, "lifetime_ps": 19, "percent_of_heat": 1.0}, {"branch": 3, "at": "q = (0, 1/11, 0)", "equivalent_wavevectors": 2, "frequency_cm-1": 22, "speed_km_per_s": 4.2, "lifetime_ps": 19, "percent_of_heat": 0.7}, {"branch": 1, "at": "q = (0, 1/11, 0)", "equivalent_wavevectors": 2, "frequency_cm-1": 12, "speed_km_per_s": 2.3, "lifetime_ps": 59, "percent_of_heat": 0.7}, {"branch": 3, "at": "q = (1/19, 0, −1/9)", "equivalent_wavevectors": 2, "frequency_cm-1": 31, "speed_km_per_s": 4.1, "lifetime_ps": 21, "percent_of_heat": 0.6}, {"branch": 3, "at": "q = (0, 0, 1/9)", "equivalent_wavevectors": 2, "frequency_cm-1": 20, "speed_km_per_s": 3.0, "lifetime_ps": 28, "percent_of_heat": 0.6}, {"branch": 3, "at": "q = (1/19, 1/11, 1/9)", "equivalent_wavevectors": 2, "frequency_cm-1": 32, "speed_km_per_s": 4.6, "lifetime_ps": 13, "percent_of_heat": 0.6}, {"branch": 3, "at": "q = (0, 1/11, 1/9)", "equivalent_wavevectors": 2, "frequency_cm-1": 23, "speed_km_per_s": 4.1, "lifetime_ps": 12, "percent_of_heat": 0.5}], "heat_capacity_weighted_anharmonic_linewidth_percent_of_frequency": 4.6, "cubic_forces_at_classical_thermal_displacements_percent_of_harmonic": 21, "four_phonon_percent_of_heat_carrying_phonons_scattering": 9, "tunnelling_percent_of_conductivity": 6}, "structure": {"cell": {"a": 3.543, "b": 6.184, "c": 6.704, "alpha": 62.83, "beta": 75.11, "gamma": 89.81}, "sites": [["Li", "1a", 0, 0, 0], ["V", "1e", 0.5, 0.5, 0], ["Cl", "2i", 0.1246, 0.7707, 0.7583], ["Cl", "2i", 0.3928, 0.7019, 0.2263]], "relaxed_in": "r²SCAN+U+rVV10 (U = 1 eV on V)", "starting_structure": "a calculated one from the Alexandria database"}, "ground_state": {"method": "r²SCAN+U+rVV10", "program": "dft", "energy_above_hull_meV_per_atom": 10, "magnetic_order": "antiferromagnetic"}, "notes_on_the_results": {"notes": ["The direction of the lowest principal value lies 2° from the normal to a and b.", "The conductivity would be 11% higher without four-phonon scattering, and 6% lower in the relaxation-time approximation.", "Our own correction for the longest sound waves, which phono3py's mesh samples poorly, gives 6% of the conductivity.", "The grains' walls are taken to scatter every phonon. The conductivity in grains includes 0.20 W/(m K) of tunnelling, which was calculated again with the walls' scattering added to the modes' widths. The values by axis within one grain include tunnelling.", "Tunnelling isn't calculated again for the mean values without four-phonon scattering and with one isotope of each element, but is held at 0.20 W/(m K).", "By the fitted force constants, the lowest optical mode at Γ is 116 cm⁻¹, with 68% of its kinetic energy on Cl (48% on Cl2 and 20% on Cl1), 19% on V and 13% on Li; and the lowest mode of the waves that double the cell, at q = (0, 0, 1/2), is 28 cm⁻¹, moving the atoms mostly along b, with 70% of its kinetic energy on Cl (37% on Cl2 and 34% on Cl1) and 26% on V. Under 40 cm⁻¹ the fit can be off by tens of cm⁻¹, and can hide a weak instability. A mode can be low because its atoms are heavy, so these shares needn't show which atom is held most loosely.", "At 300 K its phonons are strongly damped. Heat then also shifts their frequencies, which is left out, and can change the value by a third or more.", "A separate calculation of its harmonic spectrum, by frozen waves, found no imaginary mode at its own wavevectors.", "The remaining notes are on the crystal's structure and ground state.", "The crystal's relaxation began in space group C2/m with 6 atoms in the primitive cell, and didn't keep that symmetry."]}, "run_times": {"this_property": ["Drawing of randomly displaced supercells: 1 s on 4 vCPUs (Intel Xeon).", "r²SCAN+U+rVV10 single point, 122 runs (spin-polarised): from 34 s (36 atoms, 9 k-points) to 6.8 min (36 atoms, 32 k-points) on 16 vCPUs (Intel Xeon), summing to 3.4 h.", "PBEsol+U single point, 4 runs (12 atoms, spin-polarised): from 10 s (48 k-points) to 24 s (3×3×3 k-mesh, light settings) on 4 vCPUs (Intel Xeon), summing to 66 s.", "PBEsol+U search for the lowest filling of the orbitals, 2 runs (12 atoms, spin-polarised, light settings): 26 s (8 k-points) and 51 s (12 k-points) on 4 vCPUs (Intel Xeon).", "PBEsol+U relaxation, 3 runs (12 atoms, spin-polarised): from 10 s (48 k-points, 2 steps) to 24 s (48 k-points, 9 steps) on 16 vCPUs (Intel Xeon), summing to 53 s.", "PBEsol+U single point with band energies, 2 runs (12 atoms, 180 k-points, spin-polarised): 33 s (bands at 39 k-points) and 35 s (bands at 143 k-points) on 16 vCPUs (Intel Xeon).", "PBEsol+U DFPT permittivity and Born charges with their ground state (12 atoms, 100 k-points, further k-points of its own for the field's response, spin-polarised): 2.6 min on 16 vCPUs (Intel Xeon).", "phono3py and FourPhonon, phonon Boltzmann transport with three-phonon scattering and randomly sampled four-phonon processes, after a fit of force constants to given forces (6 atoms, 1,881 three-phonon q-points): 9.0 min on 16 vCPUs (Intel Xeon).", "Together these used 58 vCPU-hours."]}}